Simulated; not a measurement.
{"formula": "LiIn2VCl5", "space_group": "Cmc2_1", "property": "relaxed structure and formation energy", "method": {"name": "r²SCAN+U+rVV10 (U = 1 eV on V)", "program": "dft", "known_error": "On oxides and halides with a U in our tests, it missed measured formation enthalpies by 0.03 eV per atom and volumes by 2% on average. Its competing phases and elements may have used any of our builds. Put on one zero, their energies agreed within 0.13 meV per atom in nine of ten, but about one magnetic run in fifty ended in another state."}, "notes": ["A learned potential took the relaxation's first steps, and DFT finished it. No distortion of lower symmetry was looked for, except any that an order of spins or orbitals brings, so the crystal may be unstable against one.", "The hull is built from a list of measured and predicted phases of these elements, in the same method. Most of those were relaxed by a learned potential and then loosely by DFT, which in a few left the potential's cell as it was.", "The energies of the metals with a U, and of O₂, F₂ and Cl₂, each have a shift that is fitted to measured formation enthalpies.", "A label such as In1 counts that element's sites, in the structure's order.", "The formation energy is relative to bcc Li, fcc In, V's fitted energy and Cl₂'s fitted energy.", "Our list of phases has no other structure of this formula, so none was compared.", "In our tests on five chlorides and bromides, the gap in r²SCAN with a U was up to 1.5 eV too narrow.", "r²SCAN+U+rVV10 can choose the wrong magnetic order, or give one to a crystal that really has none."], "caution": "Some of these results are doubtful; see the notes after them.", "values": {"formation_energy_eV_per_atom": -1.384, "energy_above_hull_meV_per_atom": 41, "band_gap_eV": 1.62, "gap_is_direct": false, "least_direct_gap_eV": 1.69, "density_g_per_cm3": 3.46, "volume_Å3_per_atom": 24.81, "magnetic_order": "ferromagnetic", "kind_of_order_is_decided_in_this_method": false, "net_moment_μB_per_formula_unit": 3.0, "dimensions_of_bonding": 3, "is_polar": true, "nearest_neighbours_Å": {"Li–Cl": 2.29, "V–Cl": 2.5, "In–Cl": 2.96}, "neighbours": {"Li": "4 Cl (1 at 2.29, 2 at 2.33 and 1 at 2.42 Å) [LiCl₄, with angles of 97, 102, 109 and 122°]", "In1": "7 Cl at 2.96 to 3.36 Å [1 more Cl at 3.65 Å]", "In2": "6 Cl (3 at 3.11, 2 at 3.16 and 1 at 3.39 Å) [2 more Cl at 3.88 Å]", "V": "6 Cl at 2.50 to 2.56 Å [VCl₆ octahedron, angles 83 to 98°]", "Cl1": "1 Li at 2.29 Å and 4 In (2 at 2.96 and 2 at 3.16 Å)", "Cl2": "1 V at 2.50 Å and 4 In (2 at 3.11 and 2 at 3.17 Å)", "Cl3": "1 Li at 2.42 Å, 2 V at 2.54 Å and 1 In at 3.36 Å", "Cl4": "2 V at 2.51 Å (98° apart) and 3 In (1 at 3.11 and 2 at 3.33 Å)", "Cl5": "2 Li at 2.33 Å, 1 V at 2.56 Å and 1 In at 3.39 Å"}, "shortest_distances_of_other_pairs_Å": {"Li–V": 3.38, "Li–Li": 3.78, "In–In": 3.78, "V–V": 3.78}, "lowest_mixture_of_other_formulas": [{"formula": "In7Cl9", "space_group": "Pa-3", "share_of_atoms": 0.395, "formation_energy_eV_per_atom": -1.074, "structure_is_from": "the Materials Project"}, {"formula": "VCl2", "space_group": "P-3m1", "share_of_atoms": 0.278, "formation_energy_eV_per_atom": -1.623, "structure_is_from": "the Materials Project"}, {"formula": "Li6VCl8", "space_group": "Fm-3m", "share_of_atoms": 0.278, "formation_energy_eV_per_atom": -1.98, "structure_is_from": "the Materials Project"}, {"formula": "In", "share_of_atoms": 0.049}], "energy_above_that_mixture_meV_per_atom": 41}, "structure": {"cell": {"a": 3.781, "b": 17.667, "c": 13.37}, "sites": [["Li", "4a", 0, 0.0593, 0], ["In", "4a", 0, 0.3684, 0.1398], ["In", "4a", 0, 0.3968, 0.7776], ["V", "4a", 0, 0.2915, 0.4277], ["Cl", "4a", 0, -0.0026, 0.1505], ["Cl", "4a", 0, 0.1507, 0.4508], ["Cl", "4a", 0, 0.1903, 0.0523], ["Cl", "4a", 0, 0.2222, 0.8057], ["Cl", "4a", 0, 0.4344, 0.3986]], "relaxed_in": "r²SCAN+U+rVV10 (U = 1 eV on V)", "before_relaxation": {"source": "a calculated one from the Alexandria database", "space_group": "Cmc2_1", "cell": {"a": 3.833, "b": 18.008, "c": 13.821}, "sites": [["Li", "4a", 0, 0.0692, 0], ["In", "4a", 0, 0.3721, 0.1417], ["In", "4a", 0, 0.4026, 0.7882], ["V", "4a", 0, 0.2862, 0.423], ["Cl", "4a", 0, 0.0029, 0.1448], ["Cl", "4a", 0, 0.1501, 0.4516], ["Cl", "4a", 0, 0.1987, 0.0412], ["Cl", "4a", 0, 0.2274, 0.8063], ["Cl", "4a", 0, 0.4261, 0.3996]]}}, "notes_on_the_results": {"notes": ["Through its 4 Cl, Li shares edges with 2 V, and corners with 2 Li (Li–Cl–Li 109°) and 7 In. Through its 7 Cl, In1 shares faces with 2 In, edges with 2 In and 3 V, and corners with 3 Li, 6 In and 2 V. Through its 6 Cl, In2 shares edges with 4 In and 2 V, and corners with 4 Li, 6 In (In–Cl–In 113 to 158°) and 1 V. Through its 6 Cl, V shares edges with 2 Li, 5 In and 2 V, and corners with 3 In.", "The magnetic order is undecided, since the lowest states are too close to rank with confidence.", "The gap depends on the order: in r²SCAN+U+rVV10 and on the same k-points, another state, with opposed spins and no net moment, has a gap that is 0.11 eV wider.", "Occupations of the d shells' natural orbitals, out of 1 for each spin, with U = 1 eV on V: V, majority 0.99 × 3, 0.16, 0.15 and minority 0.12 × 2, 0.04, 0.03 × 2.", "The band gap runs from the top of the valence bands at Γ in the majority spin to the bottom of the conduction bands at the zone-boundary point k = (0.5, 0.5, 0) in the other. The least direct gap within one spin lies at the zone-boundary point k = (0.5, 0.5, 0). Here k is in the reciprocal axes of the conventional cell."]}, "run_times": {"relaxation_and_ground_state": ["The learned potential PET-OMat, first guess at the structure, which DFT may not use (18 atoms): 8 s on 4 vCPUs (AMD EPYC).", "r²SCAN+U+rVV10 single point, 5 runs (18 atoms): from 19 s (20 k-points, light settings) to 40 s (24 k-points, spin-polarised, light settings) on 4 vCPUs (Intel Xeon), summing to 2.8 min.", "r²SCAN+U+rVV10 single point, 6 runs (spin-polarised, light settings): from 12 s to 39 s (both of those: 36 atoms, 10 k-points) on 16 vCPUs (Intel Xeon), summing to 2.7 min.", "r²SCAN+U+rVV10 relaxation, 3 runs (18 atoms, spin-polarised): from 40 s to 67 s (both of those: 120 k-points, 2 steps) on 16 vCPUs (Intel Xeon), summing to 2.8 min.", "r²SCAN+U+rVV10 single point with band energies, 2 runs (18 atoms, 120 k-points, spin-polarised): 41 s (bands at 21 k-points) and 61 s (bands at 53 k-points) on 16 vCPUs.", "Together these used 2.1 vCPU-hours."]}}